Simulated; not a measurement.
{"fragment": "SiH2I2", "formula": "SiH2I2", "covered_by": "(Cp)*, 7 in the cell, or 3.9 a nm²", "abbreviations": {"Cp": "cyclopentadienyl, C5H5"}, "face": "C54-TiSi₂(111)", "about": "Part of a network of reactions for the thermal atomic layer deposition of TiSi2 on itself. The slab was cut from the crystal at rev-vdW-DF2's lattice (a = 4.805, b = 8.267, c = 8.541 Å), and is 6.9 Å thick, with its lowest 42% of atoms held and Si outermost. In rev-vdW-DF2 it had the lowest surface energy of 26 endings of 9 low-index faces that aren't polar, each in its smallest cell, at chemical potentials midway between those of the film's equilibria with its two neighbouring solids. In rev-vdW-DF2's tests of this slab with Cl, CO and an adatom, a finer k-mesh than the energies' moved an energy of adsorption by up to 0.01 eV (1.1%), a wider cell (where the site was the same) by 0.006 eV (0.5%), and more held layers by 0.04 eV (3.5%), where the percentages are of those energies' mean size. The film is taken to be this form of the crystal, though it may grow in another, or be amorphous.", "method": "Plane-wave PAW DFT in our DFT code. rev-vdW-DF2 made the structures and vibrations, from starts that learned potentials proposed, and r²SCAN+rVV10, optB88-vdW and RPBE are single points on those structures. optB88-vdW is close kin to rev-vdW-DF2, so their agreement shows little. RPBE has no dispersion, so it binds large fragments too weakly, to the slab and to each other. A star marks what is adsorbed. Energies are electronic, with no zero-point energy unless they say so. PET-MAD ran with D3 dispersion. The slab is Ti32Si64, with its lowest 40 atoms held, in a cell of 1.82 nm² by 27.5 Å, with a dipole correction. Its k-mesh is 2×2 shifted for structures and 2×2 shifted for energies, which are extrapolated from a Gaussian smearing of 0.2 eV. Each energy had a search for lower electronic states. rev-vdW-DF2's also tested for a magnet, and the other methods have spin only where it found one. In a bond or a structure the slab's atoms are marked (s) and the layer's (l), and z is from the slab's highest atom under the layer alone. Atoms count as bonded within 1.22 times the sum of their covalent radii plus 0.1 Å, and hollows of different stacking aren't told apart. Wavenumbers are with the slab held still, so by the reduced mass the stretch of a bond to one of its atoms is too low, by up to about half where that atom is much the lighter. The layer is held still too, so the stretch of a heavy atom's bond to one of its light atoms can be several times too low. The layer's copies are spectators, and whatever the equation names is added to them. Every structure has that same count, which stay whole on the slab but are arranged anew, and its energy is taken against the layer alone, as its own search arranged it, which needn't be the lowest way. What is added can squeeze the spectators into the rest of a small cell, which can cost more than on a wide face at this coverage. Only a metal atom that is added, bare or in a complex, may bond to spectators, and not if one of its ligands is their like. Any other bond to one counts as another species, and so as another step. Whether such a layer would form, or last at a process's temperature, isn't tested here.", "the_layer_alone_in_rev-vdW-DF2": {"copies_by_their_bonds": {"C to 1 Si": 6, "C to 1 Si and 1 Ti; H to 1 Ti": 1}}, "known_errors": ["Against 9 binding energies of H, O and small molecules on Ru, Rh and Ir, derived from measurements, the mean absolute error was 0.33 eV (29% of the mean size) in rev-vdW-DF2, 0.49 (43%) in r²SCAN+rVV10, 0.33 (29%) in optB88-vdW and 0.29 (25%) in RPBE. In rev-vdW-DF2, all of them were too strong. RPBE's error is mostly that of NH₃ and two alkanes, which it binds too weakly or not at all. In rev-vdW-DF2, 7 differences between them of over 0.2 eV (0.61 on average) were 25% off, and 100% had the right sign. So rev-vdW-DF2 missed our pass mark (0.2 eV and 25%, with differences under 50% off and 85% right in sign). Trends between faces are barely tested. No measured case had a halogen, a precursor or a large ligand, or was on Mo or a compound.", "That check is of clean faces. Among spectators only two values were checked, water's binding among O on Ru and CO's barrier to burning among O on Rh (with 0.44 of a layer, against the measured 0.5), and the mean absolute error was 0.18 eV (20% of the mean size) in rev-vdW-DF2, 0.33 (37%) in r²SCAN+rVV10, 0.18 (21%) in optB88-vdW and 0.27 (30%) in RPBE. These are too few for a pass.", "A lower arrangement may exist. A fragment that is no step's reactant has seldom had such a start.", "Of 161 random states and tops on covered faces, a search twice as long from another seed found one lower by over 0.1 eV for 29 (18%), by 1.12 eV at most, and only a higher one for 25. It found one for 1 of the 2 that had none.", "In 14 random cases with no spin in the narrower cells, VASP's r²SCAN+rVV10 gave the saddles' heights over their two ends within 0.008 eV of this program's on average (1.0% of their mean size), and 0.04 eV at worst."], "search": "The learned potential PET-MAD relaxed 56 starts, and then 88 changes to the lowest. The starts brought the free molecule down onto the layer or into a hole in it, or took its poses from the clean face, so a lower form may lie behind a barrier. Some were set aside, as one of the slab's atoms left its site (8 starts); it broke up (6 starts); a spectator rose out of contact with the slab (5 starts); two spectators came within bonding distance (2 starts); a spectator broke up (1 start). Another learned potential relaxed the lowest again. DFT relaxed 4 of the proposed structures.", "reaction": "SiH2I2(g) → SiH2I2*", "its_energy_eV": {"covered": {"rev-vdW-DF2": -0.48, "r²SCAN+rVV10": -0.51, "optB88-vdW": -0.64, "RPBE": 0.27, "range": "0.91 eV, 192% of their mean size (0.16 eV without RPBE)", "signs": "differ, but only by RPBE's"}, "clean": {"rev-vdW-DF2": -0.52, "r²SCAN+rVV10": -0.5, "optB88-vdW": -0.58, "RPBE": 0.34}}, "rise_from_the_clean_face_eV": {"rev-vdW-DF2": 0.04, "r²SCAN+rVV10": 0.0, "optB88-vdW": -0.06, "RPBE": -0.07, "range": "0.11 eV, of values near zero (0.10 eV without RPBE)", "signs": "differ"}, "in_rev-vdW-DF2": {"bonded": "it lies clear of the slab", "bonded_on_the_clean_face": "I to 1 Ti", "bonds_to_the_slab_Å": "none, and the nearest contact is 5.03 Å", "own_bonds_Å": {"I1–Si2": 2.46, "Si2–H3": 1.49, "Si2–H4": 1.49, "Si2–I5": 2.45}, "bader_charge_e": 0.03, "bader_charges_e": {"I1": -0.5, "Si2": 2.27, "H3": -0.62, "H4": -0.62, "I5": -0.49}, "work_function_eV": {"the_layer_alone": 4.3, "with_it": 4.28}, "wavenumbers_cm-1": "17 20 25 28 31 70 83 309 374 478 639 758 895 2169 2195", "to_the_nearest_spectators_Å": ["I1–H(l) 3.13", "I5–H(l) 3.27", "I1–H(l) 3.43"], "structure_Å": "I1 0.00 0.00 5.41; Si2 -1.53 1.91 5.64; H3 -2.10 1.86 7.02; H4 -2.59 1.79 4.60; I5 -0.40 4.06 5.36; H(l) 1.15 1.50 2.91; H(l) -3.32 4.22 3.89; H(l) 0.56 -0.59 2.08"}, "notes": ["Some of the clean face's values are from a cell of another width.", "SiH2I2* is bound differently on the clean face (I to 1 Ti), so the two faces' values are of unlike states."], "doubts": ["Some of these results are doubtful; see the notes after them."], "notes_on_the_results": {"doubts": ["In rev-vdW-DF2 1 of 4 starts of SiH2I2* didn't stay as they were. The lowest of those became SiH2I* + I*, 0.43 eV above the given state, which may be short-lived.", "On PET-MAD 11 of 56 starts of SiH2I2* broke up, so it may split where it reaches the slab, as most of those starts put it in a ready hole in the layer. Its state is only the lowest that stayed whole.", "SiH2I2* on the clean face has a pose 0.46 eV lower in rev-vdW-DF2 that counts as broken, though its Si–H distance is only 2.06 Å, so its energy depends on where a bond is taken to end.", "In rev-vdW-DF2 2 of 5 starts of SiH2I2* on the clean face didn't stay as they were. The lowest of those became SiHI2* + H*, 0.46 eV below the given state, which may be short-lived.", "On PET-MAD 17 of 112 starts of SiH2I2* on the clean face broke up, so it may split as it lands. Its state is only the lowest that stayed whole."]}, "run_times": ["a search for a fragment's layers with the learned potential PET-MAD (216 atoms): 9,488 s on 16 vCPUs (AMD EPYC).", "anneals by molecular dynamics, and relaxations with a learned potential, and not DFT (166 atoms): 108 s on one shared H100.", "relaxations with a learned potential, and not DFT, 2 runs (166 to 171 atoms): 3 to 8 s each on one shared H100.", "rev-vdW-DF2 relaxation of a slab in our DFT code, 8 runs (166 to 171 atoms): 396 to 1,434 s each on 16 vCPUs (AMD EPYC, Intel Xeon).", "rev-vdW-DF2 single point on a slab in our DFT code, with a search for lower electronic states, 6 runs (166 to 171 atoms): 70 to 903 s each on 16 vCPUs (AMD EPYC, Intel Xeon).", "a search for a fragment's poses with the learned potential PET-MAD (101 atoms): 769 s on 16 vCPUs (AMD EPYC).", "a search for a fragment's poses among spectators with the learned potential PET-MAD (171 atoms): 4,164 s on 16 vCPUs (Intel Xeon).", "r²SCAN+rVV10 single point on a slab in our DFT code, with a search for lower electronic states, 4 runs (166 to 171 atoms): 147 to 461 s each on 16 vCPUs (AMD EPYC, Intel Xeon).", "optB88-vdW single point on a slab in our DFT code, with a search for lower electronic states, 4 runs (166 to 171 atoms): 44 to 91 s each on 16 vCPUs (AMD EPYC, Intel Xeon).", "RPBE single point on a slab in our DFT code, with a search for lower electronic states, 4 runs (166 to 171 atoms): 37 to 91 s each on 16 vCPUs (AMD EPYC, Intel Xeon).", "rev-vdW-DF2 force constants of an adsorbate by finite differences in our DFT code (171 atoms): 733 s on 16 vCPUs (AMD EPYC).", "rev-vdW-DF2 relaxation with a molecule's height held in our DFT code, with the learned potential PET-MAD choosing the steps, 2 runs (171 atoms): 193 to 225 s each on 16 vCPUs (AMD EPYC)."]}